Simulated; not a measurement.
{"formula": "Y3Ag4MnS8", "space_group": "C2/m", "property": "effective masses", "method": {"name": "r²SCAN without spin–orbit coupling or phonons, as the bare bands' conductivity masses, averaged over each edge's carriers at 300 K", "program": "The DFT code and BoltzTraP2 26.3.1", "known_error": "We have no test on magnets, whose masses depend strongly on the functional."}, "notes": ["A carrier's mass is the harmonic mean over directions.", "The distance to the next band is the least at one k-point, among the states within 0.1 eV of the edge.", "A density-of-states mass is that of one band with both spins which would hold as many carriers.", "The moments are held in their order, which a real crystal may have lost at 300 K. Another order, even of nearly the same energy, can halve or double a heavy mass.", "The calculated cell is nearly 4 copies of a smaller one. That folds the bands, so the next band can be the same one, brought from another wavevector.", "The remaining notes are on the crystal's structure and ground state.", "r²SCAN can choose the wrong magnetic order, or give one to a crystal that really has none."], "caution": "Some of these results are doubtful; see the notes after them.", "structure": {"cell": {"a": 13.088, "b": 7.788, "c": 7.978, "beta": 124.53}, "sites": [["Ag", "2a", 0, 0, 0], ["Ag", "2b", 0, 0.5, 0], ["Ag", "4f", 0.25, 0.25, 0.5], ["Y", "2c", 0, 0, 0.5], ["Y", "4e", 0.25, 0.25, 0], ["Mn", "2d", 0, 0.5, 0.5], ["S", "4i", 0.2269, 0, 0.2166], ["S", "4i", 0.2509, 0, 0.763], ["S", "8j", 0.0028, 0.2804, 0.2898]], "relaxed_in": "r²SCAN", "starting_structure": "a calculated one from the Alexandria database"}, "values": {"electron_mass_mₑ": 0.42, "electron_masses_by_direction_mₑ": {"along b": 0.24, "at 5° from c": 0.42, "at 5° from the normal to the bc plane": 1.6}, "electron_density_of_states_mass_mₑ": 0.32, "effective_density_of_conduction_states_at_300_K_per_cm3": 4.5e+18, "distance_to_the_next_conduction_band_of_its_spin_eV": 1.75, "distance_to_the_conduction_bottom_of_the_other_spin_eV": 1.38, "hole_mass_mₑ": 0.71, "hole_masses_by_direction_mₑ": {"at 12° from a": 0.53, "along b": 0.77, "at 12° from the normal to the ab plane": 0.99}, "hole_density_of_states_mass_mₑ": 0.7, "effective_density_of_valence_states_at_300_K_per_cm3": 1.5e+19, "distance_to_the_next_valence_band_of_its_spin_eV": 0.01, "distance_to_the_valence_top_of_the_other_spin_eV": 0.07}, "ground_state": {"method": "r²SCAN", "program": "dft", "energy_above_hull_meV_per_atom": 55, "magnetic_order": "ferromagnetic"}, "notes_on_the_results": {"notes": ["The gap of these bands, 0.16 eV, is well under HSE06's, 0.53, but HSE06 can overstate the gaps of such compounds, so either may be the nearer.", "The real crystal may be a metal, without these band edges.", "The remaining notes are on the crystal's structure and ground state.", "The gap depends on the magnetic order: on the k-points of the final runs in r²SCAN, an order with opposed spins at +7.3 meV per Mn has a gap about 0.4 eV wider than the given order's.", "Calculated moments can open a gap as narrow as this crystal's in one that is really a metal, as r²SCAN's do in TaSe₂, though a real gap may also be wider."]}, "run_times": {"this_property": ["r²SCAN single point with band energies, 7 runs (16 atoms, 144 k-points, spin-polarised): from 20 s (bands at 1 k-point) to 50 s (bands at 320 k-points) on 16 vCPUs (AMD EPYC), summing to 4.4 min.", "BoltzTraP2, band interpolation and Boltzmann transport (16 atoms, 7 bands, 649 irreducible k-points): 29 s on 4 vCPUs (Intel Xeon).", "Together these used 72 vCPU-minutes."]}}